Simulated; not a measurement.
{"formula": "LuNi2B2C", "space_group": "I4/mmm", "property": "optical response and colour of a metal", "method": {"name": "r²SCAN", "program": "dft", "known_error": "In our tests on 21 metals, its reflectance near 633 nm missed the measured one by 4 percentage points in the median, but by 19 to 28 in copper, TiN and AuAl₂, and in an earlier test by 38 in VN."}, "notes": ["The spectrum is that of independent particles, without local fields or spin–orbit coupling. The free electrons' damping isn't calculated, but taken as 0.1 eV. The transitions between bands are smeared by 0.1 eV, and their lifetimes, which would smooth peaks and dips, are left out.", "A reflectance is a flat surface's at normal incidence, and the colour is that of its mirror reflection in daylight. They and ε are means over polarisations. The film is free-standing and has that mean ε, and the sunlight is AM1.5G. The sphere is far smaller than the wavelength, and a value for a range is a mean over photon energy. The dip is the lowest clear local minimum from 390 to 750 nm, and its place is only rough.", "The lowest plasmon is taken as the first energy at which ε₁ rises through zero with an ε₂ under 2, or under 5 if that zero is sharp. The strongest peak of energy loss can lie far higher. Over 8 eV ε₁ often grazes zero, so the plasmon can be many eV wide, and another zero could have counted. Its energy hasn't been tested against measurement."], "structure": {"cell": {"a": 3.439, "c": 10.55}, "sites": [["Lu", "2a", 0, 0, 0], ["Ni", "4d", 0, 0.5, 0.25], ["B", "4e", 0, 0, 0.3589], ["C", "2b", 0, 0, 0.5]], "relaxed_in": "r²SCAN", "starting_structure": "a calculated one from the Materials Project"}, "values": {"unscreened_plasma_energy_of_free_electrons_eV": 4.76, "least_unscreened_plasma_energy_over_polarisations_eV": 4.63, "polarisation_of_plasmon_and_onset": "none, as they are those of the mean ε", "lowest_plasmon_eV": 20.17, "interband_onset_eV": null, "reflectance_percent": {"450 nm": 48, "550 nm": 50, "633 nm": 54, "650 nm": 55}, "permittivity_at_633_nm": {"ε1": 0.8, "ε2": 18}, "dip_in_reflectance": {"wavelength_nm": 490, "reflectance_percent": 46}, "interband_ε2": {"0.5 eV": 12, "0.75 eV": 13, "1 eV": 22, "1.25 eV": 21, "1.5 eV": 21, "2 eV": 18, "3 eV": 14, "5 eV": 5.7}, "colour_CIELAB": {"L*": 76, "a*": 4, "b*": 2, "C*": 5}, "sunlight_absorbed_by_an_opaque_piece_percent": 45, "daylight_through_a_10_nm_film_percent": 27, "width_of_hyperbolic_range_eV": 0.0, "absorption_of_a_small_sphere_in_water_um2_per_um3": {"400 to 700 nm": 17, "700 to 1350 nm": 5.9}, "mean_interband_ε2_from_800_to_2500_nm": 18}, "measured": ["The measured plasma energy is 3.3 eV, in the basal plane, at room temperature, by infrared reflectance, on a single crystal (Windt et al., arXiv:cond-mat/0108333, 2001).", "Measured: plasma energy 4 eV (quoted from Bommeli et al. 1997).", "Measured: plasma energy 4 eV (single crystal)."], "ground_state": {"method": "r²SCAN", "program": "dft", "energy_above_hull_meV_per_atom": 0, "magnetic_order": "none"}, "notes_on_the_results": {"notes": ["The free electrons' plasma energy is 4.76 eV (4.8 across c and 4.6 along c). The mean ε₁ first rises through zero at 0.92 eV, but with an ε₂ of 23 that is too damped to count as a plasmon. The lowest zero that is sharp, or has little loss, is the plasmon at 20.17 eV.", "Up to 8 eV, the mean ε₂ of the transitions between bands has a local peak of 22 at 1.1 eV. It is already over 1 at 0.3 eV, the lowest energy that is looked at, so no onset is given. A clear window, in which it stays under 1 just above the plasmon, is looked for only where the plasmon lies under 5 eV.", "At 633 nm, by axis, ε is −3.8 + 14i across c and 10 + 26i along c.", "The absorption of a small sphere of it in water has no strong, clear peak between 0.5 and 5 eV, but rises to 54 μm² per μm³ by 5 eV. The sphere's plasmon needs ε₁ near −3.5 and a small ε₂.", "From 3.27 eV to 4.99 eV, ε₁ is negative for one polarisation and positive for another, and that is the widest of several such stretches. But to count as hyperbolic it has to be larger in size than ε₂ in both, and no such range is 0.05 eV wide. Within that stretch it comes nearest at 4.49 eV, where ε is 1.3 + 6.1i across c and −1.1 + 5.3i along c."]}, "run_times": {"this_property": ["r²SCAN single point with independent-particle optics (6 atoms, 972 k-points, 37 empty bands): 8.1 min on 4 vCPUs (AMD EPYC)."]}}